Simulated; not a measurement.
{"formula": "La2AgAu2", "space_group": "P4/mbm", "property": "Bader charges", "method": {"name": "r²SCAN, with Bader's analysis of the density", "program": "our DFT code", "known_error": "In our tests on over 100 crystals, our DFT code's and VASP's mean charges of an element differed by 0.01 e in the median, and by about 0.3 e at most, in perchlorates, where our DFT code's match a calculation with all the electrons."}, "notes": ["A Bader charge is not an oxidation state: in a salt it's usually smaller, and in an alloy it also counts how the atoms share the space.", "Our own script averages the atoms' charges, and gives any maximum of the density on a bond between two like atoms of a non-metal or metalloid to those atoms.", "Electrons between the atoms, as in an electride, count as an atom's unless the density has a maximum there.", "The values leave out spin–orbit coupling."], "values": {"mean_charges_e": {"La": 1.55, "Ag": -0.56, "Au": -1.27}, "mean_basin_volumes_Å3": {"La": 22.8, "Ag": 28.5, "Au": 28.3}}, "structure": {"cell": {"a": 8.058, "c": 4.02}, "sites": [["La", "4g", 0.1723, 0.6723, 0], ["Ag", "2b", 0, 0, 0.5], ["Au", "4h", 0.3715, 0.8715, 0.5]], "relaxed_in": "r²SCAN", "starting_structure": "a calculated one from the Open Quantum Materials Database"}, "ground_state": {"method": "r²SCAN", "program": "our DFT code", "energy_above_hull_meV_per_atom": 25, "magnetic_order": "none"}, "run_times": {"this_property": ["Our DFT code, r²SCAN single point with Bader charges (10 atoms, 350 k-points): 36 s on 4 vCPUs (AMD EPYC)."]}}